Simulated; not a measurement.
{"formula": "PtS", "space_group": "P4_2/mmc", "property": "relaxed structure and ground state", "method": {"name": "vdW-DF2", "program": "VASP 6.6.1", "in_general": "The crystal is relaxed with density functional theory in VASP, a plane-wave PAW code, using vdW-DF2, a nonlocal van der Waals functional, with spin. DFT starts from a learned potential's guess (PET-MAD or PET-OMat) where that lies near the starting structure, and from the starting structure too where the guess goes far. A few collinear magnetic orders are tried wherever a moment survives, and the relaxation keeps the starting symmetry unless such an order lowers it. All this is at 0 K, for perfectly ordered crystals, without zero-point energy, spin–orbit coupling or a Hubbard U. VASP gives the energies, forces and stresses, and our own optimiser moves the atoms and the cell, with the stress corrected for the finite cutoff."}, "values": {"volume_Å3_per_atom": 20.76, "density_g_per_cm3": 9.09, "formation_energy_eV_per_atom": -0.485, "band_gap_eV": 0.1, "least_direct_gap_eV": 0.1, "magnetic_order": "none"}, "structure": {"cell": {"a": 3.623, "c": 6.326}, "sites": [["Pt", "2c", 0, 0.5, 0], ["S", "2e", 0, 0, 0.25]], "relaxed_in": "vdW-DF2", "starting_structure": "a measured one from the Crystallography Open Database", "before_relaxation": {"space_group": "P4_2/mmc", "cell": {"a": 3.47, "c": 6.1}, "sites": [["Pt", "2c", 0, 0.5, 0], ["S", "2e", 0, 0, 0.25]]}}, "measured": ["Measured at an unlisted temperature: a = 3.470 Å and c = 6.100 Å (Bannister, Mineralogical Magazine and Journal of the Mineralogical Society, 1932; COD 1011334). Cells that old were often given in kX units, and so may be 0.2% too short. The relaxed volume is 13.1% larger."], "notes_on_the_results": {"notes": ["Relaxed PtS: space group P4_2/mmc, 4 atoms in the primitive cell, 20.76 Å³ per atom, 9.09 g/cm³", "Neighbours: Pt has 4 S at 2.40 Å [PtS₄ square, angles 82 to 98°]. S has 4 Pt at 2.40 Å. The shortest Pt–Pt distance is 3.62 Å.", "Formation energy: −0.485 eV per atom, from fcc Pt (space group Fm-3m) and orthorhombic S₈ (space group Fddd).", "Magnetism: no moments survive from a start with parallel spins.", "Band gap (vdW-DF2): 0.10 eV, direct, at M."]}, "run_times": {"this_calculation": ["VASP, vdW-DF2 single point, 3 runs (4 atoms): from 19 s (75 k-points, spin-polarised, light settings) to 32 s (216 k-points) on 16 vCPUs, summing to 77 s.", "The learned potential PET-OMat, finite-difference Hessian to precondition DFT's relaxation (4 atoms): 9 s on 4 vCPUs (AMD EPYC).", "VASP, vdW-DF2 relaxation (4 atoms, 128 k-points, 2 steps): 34 s on 16 vCPUs (AMD EPYC).", "VASP, vdW-DF2 single point with band energies (4 atoms, 216 k-points, bands at 163 k-points): 42 s on 16 vCPUs (AMD EPYC).", "Together these used 41 vCPU-minutes."]}}